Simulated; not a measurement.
{"formula": "YFeSn3", "space_group": "Cmmm", "property": "orbital make-up of the electronic states", "method": {"name": "r²SCAN, with Löwdin's projections of the states", "program": "our DFT code", "known_error": "In our tests on 61 crystals, our DFT code and VASP agreed within 0.05 eV on a centre and 1 point on a share nine times in ten, but another choice of orbitals often changes a share by 10 to 60% of itself, and typically moves a centre by 0.1 eV, or by 0.3 for an early metal's d and 0.7 for a metal's p."}, "notes": ["Our DFT code projects the states on free atoms' orbitals, made orthogonal by Löwdin's method, and our own script averages over energy, so counts and shares are approximate.", "A shell's centre is the mean energy of the middle 80% of its filled states, over all its element's atoms, and its marks are the means around their 10% and 90% points. Its count includes its share of the bonds, so a formally empty shell has one too.", "Energies are from the Fermi level, and states are counted down to −12 eV, or −17 for Y 4d, Sn 5s and Sn 5p. A shell may have gaps between its marks, so its centre is a mean and needn't be a level. Weight in a distant band can pull a mark far out, and the centre too.", "Densities of states are of both spins, and are converged to about 5%, except beside narrow peaks and in dips. Those at the Fermi level are averaged over about 0.1 eV, so beside a steep edge they take in its tail.", "The rest of the states lies in shells that aren't named, such as most elements' outer s, or in no orbital, as between the atoms. Most metals' empty p shells aren't projected on, so their neighbours' counts and shares take in part of that weight.", "The d shell of Y is wide enough to take in part of the neighbours' states, so its weight in the filled states and at the Fermi level can be too high.", "These states are calculated without spin–orbit coupling, which would split Sn 5p.", "The remaining notes are on the crystal's structure and ground state.", "r²SCAN puts the magnetic metals Cr, Fe and Co too low in energy beside many of their compounds, so one that has been made can seem unstable, most of all where that element is among its competing phases. r²SCAN puts grey tin, the reference for Sn, about 0.1 eV per atom too far below white tin, the metal (against the real difference in Mehl et al., arXiv:2010.07168). So a metal's formation energy can be about 0.1 eV too high for each Sn atom, as our fit to measured intermetallics also finds, with a wide scatter. That changes its energy above the hull only where elemental Sn is a competing phase.", "r²SCAN can give a metal moments that are too large, or that the real one lacks, and can choose the wrong order."], "caution": "The crystal's structure or ground state is in some doubt; see the notes after the results.", "structure": {"cell": {"a": 4.497, "b": 24.075, "c": 4.453}, "sites": [["Y", "4i", 0, 0.1681, 0], ["Fe", "4j", 0, 0.3889, 0.5], ["Sn", "4i", 0, 0.4395, 0], ["Sn", "4j", 0, 0.061, 0.5], ["Sn", "4j", 0, 0.2863, 0.5]], "relaxed_in": "r²SCAN", "starting_structure": "a guess, made by putting other elements into a known structure and scaling its cell"}, "values": {"filled_shells": {"Y 4d": {"electrons_per_atom": 2.1, "centre_eV": -2.3, "lower_mark_eV": -7.0, "upper_mark_eV": -0.4}, "Fe 3d": {"electrons_per_atom": 6.9, "centre_eV": -2.33, "lower_mark_eV": -3.9, "upper_mark_eV": -0.6}, "Sn 5s": {"electrons_per_atom": 1.4, "centre_eV": -7.83, "lower_mark_eV": -10.1, "upper_mark_eV": -3.7}, "Sn 5p": {"electrons_per_atom": 2.8, "centre_eV": -3.16, "lower_mark_eV": -7.2, "upper_mark_eV": -1.0}}, "states_at_the_fermi_level_per_eV_per_atom": 0.45, "mean_states_per_eV_per_atom_in_ranges_from_the_fermi_level": {"−1.5 to 0 eV": 0.63, "−0.3 to 0 eV": 0.42, "0 to 0.3 eV": 0.51, "0 to 1.5 eV": 0.52}, "shares_at_the_fermi_level_percent": {"Fe 3d": 41, "Y 4d": 29, "Sn 5p": 20, "Sn 5s": 5, "the rest": 6}, "states_at_the_fermi_level_per_eV_per_atom_of_its_element": {"Y 4d": 0.65, "Fe 3d": 0.92, "Sn 5s": 0.038, "Sn 5p": 0.15}}, "ground_state": {"method": "r²SCAN", "program": "our DFT code", "energy_above_hull_meV_per_atom": 169, "magnetic_order": "antiferromagnetic"}, "notes_on_the_results": {"notes": ["Within 1.5 eV of the Fermi level the density of states, per eV and atom and averaged over about 0.1 eV, is highest (0.85) at −0.80 eV. Within 1.5 eV of the Fermi level it is lowest (0.41) at +1.15 eV.", "The remaining notes are on the crystal's structure and ground state.", "In its magnetic order, a distortion shifts atoms by up to 0.02 Å, which is averaged out in the structure that is given."]}, "run_times": {"this_property": ["Our DFT code, r²SCAN single point with density of states (20 atoms, 96 k-points, 720-point k-mesh for the density of states, spin-polarised): 3.8 min on 16 vCPUs (Intel Xeon)."]}}